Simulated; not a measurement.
{"formula": "NbVMoRu", "space_group": "P4mm", "property": "relaxed structure and formation energy", "method": {"name": "r²SCAN", "program": "dft", "known_error": "On alloys and other crystals with few anions or none in our tests, it missed measured formation enthalpies by 0.05 eV per atom and volumes by 1.5% on average. Its competing phases and elements may have used any of our builds. Put on one zero, their energies agreed within 0.13 meV per atom in nine of ten, but about one magnetic run in fifty ended in another state."}, "notes": ["A learned potential took the relaxation's first steps, and DFT finished it. No distortion of lower symmetry was looked for, except any that an order of spins or orbitals brings, so the crystal may be unstable against one.", "The hull is built from a list of measured and predicted phases of these elements, in the same method. Most of those were relaxed by a learned potential and then loosely by DFT, which in a few left the potential's cell as it was.", "In our tests the cohesive energies of 22 transition metals missed by 0.4 eV per atom on average, and a compound carries its elements' errors in proportion.", "The states at the Fermi level are averaged over about 0.1 eV.", "Our list of phases has no other structure of this formula, so none was compared."], "structure": {"cell": {"a": 3.109, "c": 6.232}, "sites": [["Nb", "1a", 0, 0, 0], ["V", "1a", 0, 0, 0.4954], ["Mo", "1b", 0.5, 0.5, 0.2648], ["Ru", "1b", 0.5, 0.5, 0.7437]], "relaxed_in": "r²SCAN", "before_relaxation": {"source": "a calculated one from the Alexandria database", "space_group": "P4mm", "cell": {"a": 3.128, "c": 6.278}, "sites": [["Nb", "1a", 0, 0, 0], ["V", "1a", 0, 0, 0.4937], ["Mo", "1b", 0.5, 0.5, 0.2646], ["Ru", "1b", 0.5, 0.5, 0.742]]}}, "values": {"formation_energy_eV_per_atom": -0.245, "energy_above_hull_meV_per_atom": 51, "cohesive_energy_eV_per_atom": 6.0, "band_gap_eV": 0.0, "states_at_fermi_level_per_eV_per_atom": 0.4, "unenhanced_sommerfeld_coefficient_mJ_per_K2_per_mol_of_atoms": 0.94, "density_g_per_cm3": 9.4, "volume_Å3_per_atom": 15.06, "magnetic_order": "none", "dimensions_of_bonding": 3, "is_polar": true, "nearest_neighbours_Å": {"V–Mo": 2.63, "V–Ru": 2.69, "Nb–Ru": 2.72}, "neighbours": {"Nb": "4 Ru at 2.72 Å, 4 Mo at 2.75 Å, 2 V at 3.09 and 3.14 Å and 4 Nb at 3.11 Å", "V": "4 Mo at 2.63 Å, 4 Ru at 2.69 Å, 2 Nb at 3.09 and 3.14 Å and 4 V at 3.11 Å", "Mo": "4 V at 2.63 Å, 4 Nb at 2.75 Å, 2 Ru at 2.98 and 3.25 Å and 4 Mo at 3.11 Å", "Ru": "4 V at 2.69 Å, 4 Nb at 2.72 Å, 2 Mo at 2.98 and 3.25 Å and 4 Ru at 3.11 Å"}, "lowest_mixture_of_other_formulas": [{"formula": "Nb2MoRu", "space_group": "Fm-3m", "share_of_atoms": 0.5, "formation_energy_eV_per_atom": -0.284, "structure_is_from": "the Materials Project"}, {"formula": "V2MoRu", "space_group": "Fm-3m", "share_of_atoms": 0.5, "formation_energy_eV_per_atom": -0.309, "structure_is_from": "the Materials Project"}], "energy_above_that_mixture_meV_per_atom": 51}, "notes_on_the_results": {"notes": ["The formation energy is relative to bcc Nb, bcc V, bcc Mo and hcp Ru.", "No lower state came from starting with parallel or opposed spins."]}, "run_times": {"relaxation_and_ground_state": ["The learned potential PET-OMat, first guess at the structure, which DFT may not use (4 atoms): 8 s on 4 vCPUs (Intel Xeon).", "r²SCAN single point, 9 runs: from 8 s (4 atoms, 512 k-points, light settings) to 49 s (8 atoms, 256 k-points, spin-polarised, light settings) on 4 vCPUs (Intel Xeon), summing to 3.6 min.", "r²SCAN relaxation (4 atoms, 576 k-points, 6 steps): 18 s on 4 vCPUs (Intel Xeon).", "r²SCAN relaxation (4 atoms, 3,388 k-points, 6 steps): 20 s on 16 vCPUs (Intel Xeon).", "r²SCAN single point with band energies (4 atoms, 810 k-points, bands at 325 k-points): 22 s on 4 vCPUs (Intel Xeon).", "Together these used 23 vCPU-minutes."]}}